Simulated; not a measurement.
{"formula": "ZnTiNb2O8", "space_group": "P2", "property": "dielectric response", "method": {"name": "r²SCAN perturbation theory, at 0 K", "program": "dft", "known_error": "In our tests against measurements, in r²SCAN, electronic permittivities over 5, in transition metals' compounds, were typically 16% too high (12 crystals), and static ones over 40 were from 6 to 130% too high, the largest worst (8, mostly measured at room temperature)."}, "notes": ["The indices and the reflectance, at normal incidence, hold well below the gap and above the vibrations, and the polarisability is by Clausius and Mossotti's relation. A single permittivity is a mean over directions, and the single index and the reflectance follow from the mean electronic permittivity. The principal indices are listed lowest first, and the birefringence is their spread.", "Tensors have x along a and y in the plane of a and b, and a Born tensor is that of the atom at its site's listed position, with a row for each direction of the field. An element's sites are numbered in the structure's order.", "The listed frequencies are harmonic, at Γ and transverse, with each degenerate set given once. Stability away from Γ wasn't calculated.", "The static permittivity is for a cell that keeps its shape, so it leaves out any part from a piezoelectric strain.", "The remaining notes are on the crystal's structure and ground state.", "The gap in r²SCAN is typically 20 to 30% too narrow, by our tests."], "values": {"static_permittivity": 101, "electronic_permittivity": 5.79, "ionic_permittivity": 95.3, "refractive_index": 2.41, "principal_refractive_indices": [2.283, 2.405, 2.525], "birefringence": 0.242, "reflectance_below_the_gap": 0.17, "electronic_polarisability_Å3_per_formula_unit": 19.4, "static_permittivity_tensor": [[112, 0, 84], [0, 24.3, 0], [84, 0, 167]], "electronic_permittivity_tensor": [[6.14, 0, 0.29], [0, 5.21, 0], [0.29, 0, 6.03]], "born_charges_e": [{"site": "Zn", "mean": 2.73, "tensor": [[2.83, 0, -0.07], [0, 2.51, 0], [-0.18, 0, 2.85]]}, {"site": "Ti", "mean": 6.21, "tensor": [[6.06, 0, -0.06], [0, 5.0, 0], [1.72, 0, 7.56]]}, {"site": "Nb1", "mean": 7.55, "tensor": [[9.0, 0, 0.46], [0, 6.3, 0], [0.74, 0, 7.35]]}, {"site": "Nb2", "mean": 6.17, "tensor": [[6.36, 0, 0.97], [0, 6.14, 0], [-1.01, 0, 6.01]]}, {"site": "O1", "mean": -2.71, "tensor": [[-3.16, -1.83, -0.76], [-1.7, -3.1, -0.29], [-0.59, -0.08, -1.88]]}, {"site": "O2", "mean": -3.08, "tensor": [[-3.33, 0.86, -2.13], [0.88, -2.18, 0.45], [-2.13, 0.47, -3.73]]}, {"site": "O3", "mean": -2.94, "tensor": [[-3.49, 1.49, 1.52], [1.25, -2.38, -0.33], [1.35, -0.28, -2.94]]}, {"site": "O4", "mean": -2.6, "tensor": [[-2.14, -0.31, 0.71], [-0.23, -2.32, -0.87], [0.73, -1.14, -3.34]]}], "infrared_active_frequencies_cm-1": [68, 109, 135, 154, 182, 187, 194, 218, 235, 237, 243, 277, 315, 318, 338, 345, 368, 378, 407, 419, 425, 440, 460, 462, 488, 526, 559, 572, 624, 625, 678, 754, 850], "permittivity_that_each_adds": [61.1, 0.34, 1.68, 10.4, 4.67, 2.17, 2.23, 0.3, 0.24, 2.8, 0.1, 0.02, 0.05, 1.67, 0.79, 0.21, 1.29, 0.4, 1.02, 0.29, 0.2, 0.02, 0.66, 0.46, 0.36, 1.35, 0.11, 0.02, 0.06, 0.19, 0.09, 0.05, 0.0], "other_optical_frequencies_cm-1": [], "highest_polar_longitudinal_frequency_cm-1": 850}, "structure": {"cell": {"a": 4.699, "b": 5.687, "c": 4.958, "beta": 91.54}, "sites": [["Zn", "1a", 0, 0, 0], ["Ti", "1c", 0.5, 0.4727, 0], ["Nb", "1b", 0, 0.6172, 0.5], ["Nb", "1d", 0.5, 0.1098, 0.5], ["O", "2e", 0.2255, 0.9125, 0.3399], ["O", "2e", 0.2428, 0.6777, 0.8198], ["O", "2e", 0.2627, 0.4213, 0.3197], ["O", "2e", 0.291, 0.2021, 0.8141]], "relaxed_in": "r²SCAN", "starting_structure": "a calculated one from the Materials Project"}, "ground_state": {"method": "r²SCAN", "program": "dft", "energy_above_hull_meV_per_atom": 23, "magnetic_order": "none"}, "notes_on_the_results": {"notes": ["Of the 95.3 that the ions add to the mean permittivity, 61.0 comes from the vibration at 68 cm⁻¹ (kinetic energy 45% Nb, 32% Ti and 14% O) and 10.4 from that at 154 cm⁻¹ (47% O, 34% Nb and 14% Ti). The polar vibrations' mean frequency, weighted by what each adds and taken over inverse squares, is 83 cm⁻¹.", "The lowest optical vibration's kinetic energy is 45% Nb, 32% Ti and 14% O, and the highest one's 97% O."]}, "run_times": {"this_property": ["r²SCAN DFPT Γ-point phonons, permittivity and Born charges with their ground state (12 atoms, 72 k-points, further k-points of its own for the field's response): 49 s on 4 vCPUs (AMD EPYC 9R45).", "r²SCAN DFPT Γ-point phonons with their ground state (12 atoms, 256 k-points): 62 s on 16 vCPUs (Intel Xeon).", "Together these used 20 vCPU-minutes."]}}